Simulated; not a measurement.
{"formula": "Cu2Cr3SnS8", "space_group": "R-3m", "property": "magnetic moments under pressure", "method": {"name": "r²SCAN, from cells of slightly less and more volume with the shape and atoms relaxed, at 0 K", "program": "dft", "known_error": "In our tests of r²SCAN on three strongly magnetic metals, the net moment's fall with pressure was within 12% of the measured one in two of them, but three times too small in YFe₂, and in 29 crystals whose d ln m/d ln V was 1 or more, another meta-GGA found no magnetic order in half, and typically differed by a factor of two in the rest."}, "notes": ["The values leave out spin–orbit coupling.", "The remaining notes are on the crystal's structure and ground state.", "Without a U, r²SCAN can turn an insulating sulfide or selenide with moments into a metal, as r²SCAN did GaV₄S₈ in our tests, though most such metals had no gap in HSE06 either.", "r²SCAN can give a metal moments that are too large, or that the real one lacks, and can choose the wrong order."], "values": {"log_moment_slope_with_log_volume": 0.6, "hydrostatic_bulk_modulus_GPa": 91.2}, "structure": {"cell": {"a": 7.039, "c": 17.609}, "sites": [["Cu", "6c", 0, 0, 0.3709], ["Cr", "9d", 0.5, 0, 0.5], ["Sn", "3a", 0, 0, 0], ["S", "6c", 0, 0, 0.2415], ["S", "18h", 0.162, 0.838, 0.0904]], "relaxed_in": "r²SCAN", "starting_structure": "a guess, made by putting other elements into another crystal's structure, and relaxing or resizing it with learned potentials"}, "ground_state": {"method": "r²SCAN", "program": "dft", "energy_above_hull_meV_per_atom": 6, "magnetic_order": "antiferromagnetic"}, "notes_on_the_results": {"notes": ["With 2% less and more volume (steps of 0.02 in ln V), and the shape and atoms relaxed, in the same magnetic order, the pressure changes by +1.91 and −1.74 GPa, which is a bulk modulus of 91.2 GPa. Each 1% of volume changes a by 0.35% and c by 0.29%.", "The integral of the spin density's size, which is 0.75 μB per atom, changes by −1.19% when squeezed and by +1.21% when stretched, so d ln m/d ln V is 0.60.", "The remaining notes are on the crystal's structure and ground state.", "The ground state's Fermi level lies about 0.3 eV below a gap of about 0.7 eV, with 2 holes between them for every 28 atoms."]}, "run_times": {"this_property": ["r²SCAN relaxation in a fixed cell, 5 runs (28 atoms, 196 k-points, spin-polarised): from 55 s (2 steps) to 88 s (1 step) on 16 vCPUs (AMD EPYC), summing to 6.4 min."]}}